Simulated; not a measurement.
{"formula": "Sr8Mn3RuO16", "space_group": "I4/mmm", "property": "magnetic moments under pressure", "method": {"name": "r²SCAN+U (U = 1.7 eV on Mn), from cells of slightly less and more volume with the shape and atoms relaxed, at 0 K", "program": "dft", "known_error": "In our tests of r²SCAN on three strongly magnetic metals, the net moment's fall with pressure was within 12% of the measured one in two of them, but three times too small in YFe₂, and in 29 crystals whose d ln m/d ln V was 1 or more, another meta-GGA found no magnetic order in half, and typically differed by a factor of two in the rest."}, "notes": ["The remaining notes are on the crystal's structure and ground state.", "r²SCAN+U can choose the wrong magnetic order, or give one to a crystal that really has none."], "caution": "The crystal's structure or ground state is in some doubt; see the notes after the results.", "structure": {"cell": {"a": 5.462, "c": 24.91}, "sites": [["Sr", "4e", 0, 0, 0.1793], ["Sr", "4e", 0, 0, 0.3194], ["Sr", "8g", 0, 0.5, 0.0741], ["Mn", "2a", 0, 0, 0], ["Mn", "4d", 0, 0.5, 0.25], ["Ru", "2b", 0, 0, 0.5], ["O", "4e", 0, 0, 0.0778], ["O", "4e", 0, 0, 0.4204], ["O", "8f", 0.25, 0.25, 0.25], ["O", "8g", 0, 0.5, 0.1717], ["O", "8h", 0.2511, 0.2511, 0]], "relaxed_in": "r²SCAN+U (U = 1.7 eV on Mn)", "starting_structure": "a guess, made by putting other elements into another crystal's structure, and relaxing or resizing it with learned potentials"}, "values": {"log_moment_slope_with_log_volume": 0.4, "hydrostatic_bulk_modulus_GPa": 133}, "ground_state": {"method": "r²SCAN+U", "program": "dft", "energy_above_hull_meV_per_atom": 2, "magnetic_order": "antiferromagnetic", "kind_of_order_is_decided_in_this_method": false}, "notes_on_the_results": {"notes": ["With 2% less and more volume (steps of 0.02 in ln V), and the shape and atoms relaxed, in the same magnetic order, the pressure changes by +2.78 and −2.52 GPa, which is a bulk modulus of 133 GPa. Each 1% of volume changes a by 0.34% and c by 0.33%.", "The integral of the spin density's size, which is 0.50 μB per atom, changes by −0.80% when squeezed and by +0.82% when stretched, so d ln m/d ln V is 0.40.", "The remaining notes are on the crystal's structure and ground state.", "The magnetic order is undecided, since the lowest states are too close to rank with confidence.", "In its magnetic order, a distortion strains the crystal by up to 0.9%, which is averaged out in the structure that is given.", "The crystal comes out as a metal with its U, which suits insulators: a U favours moments, and an order of charges or orbitals that would open a gap can be missed.", "The ground state leaves out spin–orbit coupling, which is strong on Ru, and can change or remove the moments, and with them the order and any gap."]}, "run_times": {"this_property": ["r²SCAN+U relaxation in a fixed cell, 6 runs (56 atoms, 128 k-points, spin-polarised): from 3.2 min (2 steps) to 4.7 min (4 steps) on 16 vCPUs (AMD EPYC), summing to 23 min."]}}